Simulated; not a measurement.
{"material": "amorphous SiO₂/largely crystalline HfO₂ with an oxide layer of 75% Gd and 25% Li", "family": "dipole layers between amorphous silica and largely crystalline hafnia", "design": {"dopant": "Gd", "codopant": "Li", "share": 25}, "added_cations_1e14_per_cm2": {"Gd": 5.44, "Li": 1.81}, "method": "Learned potentials made this structure. NEP89 quenched the two films, and PET-MAD relaxed them, and then, with every mass set to 25 u, melted the middle of the stack at 5000 K, held it at 3200 K for 4.5 ps, cooled it to 1400 K in 9 ps and then to 100 K, and relaxed it. r²SCAN in VASP at 420 eV (PAW, Γ point, dipole correction) then relaxed it for up to 12 steps, towards 0.12 eV/Å. Atoms tagged 0 stayed where the potentials put them, and those tagged 2 moved as one body. A threshold shift is the vacuum step of a blank, which is the same stack with a layer of HfO₂, less this stack's. The learned potential is poor for open 4f shells, so it melted Y in place of Gd, and only the DFT relaxation tells the two apart. There Gd is trivalent, with its 4f electrons held in the core, so their levels are left out of the gap. Our DFT code has no PAW file of Eu, Gd or Yb with 4f in the core, so VASP calculated these cells. The undoped ones are our DFT code's.", "check_against_measurements": "This method missed its check: for six elements, differences between mean shifts were 0.32 V off, where 0.25 was allowed and predicting no change gives 0.44. That supports a large change's direction, and not its size. The other quantities are unchecked. Measured with Gd alone, in other stacks: about −0.35 V from a cap of unknown dose, though +0.11 V without the gate's silicon overlayer (Caraveo-Frescas et al., Applied Physics Letters, 2012). No measured shift was compared for Li.", "limits": "There is no silicon channel, gate metal or fixed charge, and the layer was put at the interface by hand. The potentials have no explicit long-range electrostatics. PET-MAD's energies favour large dipoles more than r²SCAN's do, so it probably exaggerates differences between layers. The slab's free faces can set its gap. The melt's height is fixed by an assumed volume for each oxide, which the added thickness mostly repeats.", "note": "This is one small glass. Its step scatters from glass to glass by 0.6 to 1.2 V, depending on the layer, so only the mean of many is a prediction. A state's shares are of its weight inside VASP's PAW spheres, and another division would give other shares.", "zero_of_the_shifts": "The blank only adds HfO₂ to HfO₂, which should shift nothing, yet its vacuum step lies 0.26 ± 0.05 V from that of the stack with no layer, for an unknown cause. So the zero of these shifts is unsure by about that much, and those from the blank were mostly more negative than the measured ones.", "threshold_shift_of_all_cells_V": {"mean": -0.629, "standard_error": 0.085, "cells": 126, "mean_from_the_stack_with_no_layer": -0.366}, "r2SCAN": {"vacuum_step_hafnia_less_silica_eV": -2.879, "slab_gap_eV": 2.282, "highest_filled_state_shares": {"O": 0.96, "Si": 0.0, "Hf": 0.0, "Gd": 0.03, "Li": 0.01}, "lowest_empty_state_shares": {"O": 0.15, "Si": 0.0, "Hf": 0.85, "Gd": 0.0, "Li": 0.0}, "threshold_shift_V": 1.32, "largest_force_left_eV_per_angstrom": 0.151, "dopants": {"Gd": {"effective_coordination_number": 5.27, "oxygen_bond_angstrom": 2.306, "share_of_its_oxygens_on_Si": 0.62, "share_of_its_oxygens_on_Hf": 0.55}, "Li": {"effective_coordination_number": 2.95, "oxygen_bond_angstrom": 2.044, "share_of_its_oxygens_on_Si": 0.83, "share_of_its_oxygens_on_Hf": 0.17}}, "Si_O_Si_bridges": 39, "oxygens_on_one_Si": 18, "O_O_bonds": 0}, "structure_from_the_learned_potentials": {"cell_angstrom": [10.5, 10.5, 29.0], "elements": "O O Si O O O O Si Si O O Si O O O Si O O Si Si Si O O Si O O O Si O O Si Si O O O O O Si Si O O O Si Si O O Si O O Si O O O O O O O O O Si O Si Si O O O O Si Si O O Si O Hf O Hf O Hf Hf O O Hf Hf O O O O Hf O O O O O O O Hf O Hf O Hf O Hf O O Hf O O Hf O O O Hf O Hf O O O O O Hf O O O Hf O O O O Hf Hf O Hf Hf Hf O O O Hf O O O O O Hf O Gd O O O Gd O O Gd Li Li Gd O Gd O O O Gd", "tags": "011101000101001110010010000011001100010010101110111010100001101011110111112211121121222211222112111112122111222222221111121112121221121222211222111111111111111111", "positions_angstrom": [[2.293, 9.936, 7.26], [6.459, 0.219, 10.799], [1.693, 8.363, 13.365], [2.882, 5.351, 10.908], [10.026, 10.475, 7.465], [5.08, 7.679, 10.266], [7.614, 9.796, 6.156], [3.198, 8.731, 6.666], [0.568, 2.601, 8.733], [1.826, 2.508, 12.179], [9.346, 1.275, 5.368], [10.291, 5.809, 13.272], [1.461, 1.271, 8.741], [9.196, 4.045, 5.5], [4.187, 3.059, 13.369], [6.08, 6.531, 9.839], [5.319, 9.274, 13.528], [6.15, 9.936, 8.312], [1.002, 10.329, 8.159], [5.16, 4.07, 14.264], [3.392, 6.002, 7.542], [3.493, 7.612, 7.818], [4.173, 4.603, 15.438], [0.441, 7.893, 5.865], [5.853, 1.203, 6.35], [0.282, 7.858, 7.507], [1.754, 5.787, 7.608], [6.083, 5.442, 6.807], [3.131, 7.758, 13.635], [0.554, 7.226, 13.484], [0.398, 6.431, 8.317], [9.341, 2.633, 6.289], [7.527, 6.826, 10.561], [4.018, 3.008, 10.716], [2.081, 8.043, 5.593], [0.166, 2.857, 7.191], [4.703, 9.292, 6.184], [4.084, 4.516, 10.126], [6.062, 10.117, 6.695], [10.09, 9.16, 5.284], [3.822, 0.817, 12.446], [6.029, 2.026, 8.811], [0.479, 0.374, 14.898], [9.2, 10.286, 6.06], [0.912, 9.361, 9.453], [1.3, 3.826, 9.571], [8.426, 7.499, 11.714], [9.614, 5.577, 7.722], [10.013, 0.192, 11.302], [3.386, 2.334, 12.06], [9.774, 2.377, 9.707], [6.267, 6.156, 8.25], [10.19, 5.039, 14.659], [4.55, 5.86, 6.341], [9.727, 8.155, 11.075], [10.116, 6.56, 5.354], [7.469, 5.895, 6.034], [5.995, 3.833, 6.811], [8.076, 2.392, 7.269], [5.637, 0.536, 9.449], [1.652, 8.99, 11.838], [9.087, 5.544, 6.145], [0.297, 9.369, 10.933], [3.85, 4.76, 8.512], [8.803, 6.221, 12.683], [0.46, 4.897, 12.03], [4.093, 0.197, 9.716], [1.32, 5.056, 10.63], [6.465, 2.39, 7.293], [5.553, 5.102, 10.5], [0.592, 6.324, 9.893], [6.911, 9.303, 13.847], [8.113, 9.403, 17.872], [10.38, 1.615, 17.183], [4.669, 0.526, 21.706], [8.161, 1.788, 23.285], [7.741, 8.625, 12.663], [5.012, 7.645, 19.919], [1.116, 2.462, 19.788], [6.407, 2.939, 23.714], [7.93, 4.468, 18.019], [7.95, 10.455, 19.544], [9.908, 4.374, 22.183], [8.434, 3.173, 12.858], [4.669, 5.776, 21.701], [9.914, 0.497, 23.66], [1.158, 0.531, 21.702], [4.663, 7.035, 23.282], [9.761, 9.531, 19.931], [4.718, 3.408, 17.976], [9.917, 8.189, 23.712], [8.165, 8.504, 21.899], [4.666, 8.503, 21.894], [6.326, 9.34, 20.115], [0.739, 7.04, 18.768], [4.662, 1.788, 23.285], [10.003, 3.766, 20.141], [4.798, 2.359, 19.712], [9.92, 1.105, 13.909], [5.902, 5.098, 18.088], [6.226, 2.893, 14.781], [1.159, 1.789, 23.284], [10.098, 10.342, 16.228], [1.158, 3.255, 21.893], [1.161, 7.039, 23.279], [3.434, 8.622, 19.358], [1.952, 5.498, 16.789], [8.207, 2.191, 14.465], [6.418, 0.498, 23.657], [4.661, 3.25, 21.89], [2.911, 5.746, 23.645], [9.914, 9.626, 22.186], [8.157, 5.781, 21.702], [2.91, 4.369, 22.18], [8.159, 3.254, 21.895], [1.153, 5.779, 21.699], [4.143, 0.742, 18.956], [6.774, 1.68, 19.587], [6.285, 4.176, 20.057], [7.397, 7.695, 17.026], [0.866, 3.327, 17.89], [2.912, 8.186, 23.711], [6.222, 6.134, 16.425], [3.233, 10.126, 17.603], [9.213, 1.59, 18.883], [6.412, 5.746, 23.658], [1.583, 8.926, 17.317], [6.412, 8.188, 23.716], [2.553, 7.067, 17.858], [6.417, 9.621, 22.188], [8.169, 0.531, 21.704], [10.294, 8.625, 18.134], [8.131, 3.275, 19.554], [6.41, 4.373, 22.185], [3.833, 0.888, 16.179], [9.909, 2.94, 23.712], [2.912, 0.497, 23.653], [8.163, 7.036, 23.286], [2.91, 2.938, 23.71], [9.268, 7.156, 17.002], [2.887, 3.233, 20.067], [1.164, 8.506, 21.888], [9.908, 5.747, 23.655], [2.915, 9.622, 22.186], [1.307, 1.613, 15.637], [2.884, 3.351, 16.643], [6.592, 7.01, 18.822], [6.946, 8.365, 15.186], [4.166, 6.11, 18.802], [10.26, 2.29, 11.832], [1.433, 0.898, 18.508], [5.792, 5.364, 13.58], [10.172, 5.062, 16.797], [7.339, 4.821, 12.47], [8.336, 0.668, 10.197], [4.905, 0.955, 14.314], [9.16, 2.822, 16.133], [4.313, 9.373, 11.33], [3.991, 8.264, 16.746], [1.342, 9.659, 14.311], [7.178, 0.37, 14.243], [4.808, 7.114, 14.836]]}, "structure_after_r2SCAN": {"cell_angstrom": [10.5, 10.5, 29.0], "elements": "O O Si O O O O Si Si O O Si O O O Si O O Si Si Si O O Si O O O Si O O Si Si O O O O O Si Si O O O Si Si O O Si O O Si O O O O O O O O O Si O Si Si O O O O Si Si O O Si O Hf O Hf O Hf Hf O O Hf Hf O O O O Hf O O O O O O O Hf O Hf O Hf O Hf O O Hf O O Hf O O O Hf O Hf O O O O O Hf O O O Hf O O O O Hf Hf O Hf Hf Hf O O O Hf O O O O O Hf O Gd O O O Gd O O Gd Li Li Gd O Gd O O O Gd", "tags": "011101000101001110010010000011001100010010101110111010100001101011110111112211121121222211222112111112122111222222221111121112121221121222211222111111111111111111", "positions_angstrom": [[2.293, 9.936, 7.26], [6.531, 0.254, 10.79], [1.692, 8.31, 13.338], [2.911, 5.341, 10.91], [10.026, 10.475, 7.465], [5.095, 7.625, 10.285], [7.614, 9.796, 6.156], [3.198, 8.731, 6.666], [0.568, 2.601, 8.733], [1.852, 2.561, 12.258], [9.346, 1.275, 5.368], [10.305, 5.776, 13.272], [1.461, 1.271, 8.741], [9.196, 4.045, 5.5], [4.27, 2.997, 13.316], [6.092, 6.486, 9.836], [5.336, 9.21, 13.438], [6.15, 9.936, 8.312], [1.002, 10.329, 8.159], [5.245, 4.018, 14.187], [3.392, 6.002, 7.542], [3.493, 7.612, 7.818], [4.246, 4.599, 15.332], [0.441, 7.893, 5.865], [5.853, 1.203, 6.35], [0.282, 7.858, 7.507], [1.754, 5.787, 7.608], [6.083, 5.442, 6.807], [3.132, 7.702, 13.576], [0.528, 7.214, 13.511], [0.398, 6.431, 8.317], [9.341, 2.633, 6.289], [7.546, 6.753, 10.547], [3.993, 2.976, 10.684], [2.081, 8.043, 5.593], [0.166, 2.857, 7.191], [4.703, 9.292, 6.184], [4.093, 4.488, 10.113], [6.062, 10.117, 6.695], [10.09, 9.16, 5.284], [3.767, 0.775, 12.409], [6.029, 2.026, 8.811], [0.505, 0.325, 14.835], [9.2, 10.286, 6.06], [0.946, 9.344, 9.44], [1.283, 3.799, 9.618], [8.452, 7.444, 11.675], [9.614, 5.577, 7.722], [10.052, 0.168, 11.289], [3.389, 2.309, 12.039], [9.754, 2.339, 9.672], [6.267, 6.156, 8.25], [10.234, 4.989, 14.65], [4.55, 5.86, 6.341], [9.73, 8.119, 11.016], [10.116, 6.56, 5.354], [7.469, 5.895, 6.034], [5.995, 3.833, 6.811], [8.076, 2.392, 7.269], [5.672, 0.534, 9.465], [1.643, 8.914, 11.805], [9.087, 5.544, 6.145], [0.297, 9.332, 10.901], [3.85, 4.76, 8.512], [8.83, 6.175, 12.657], [0.505, 4.905, 12.04], [4.122, 0.191, 9.715], [1.344, 5.06, 10.635], [6.465, 2.39, 7.293], [5.571, 5.049, 10.486], [0.614, 6.315, 9.892], [6.928, 9.265, 13.766], [8.172, 9.329, 17.789], [10.447, 1.58, 17.098], [4.784, 0.379, 21.588], [8.276, 1.641, 23.167], [7.785, 8.572, 12.622], [5.078, 7.607, 19.794], [1.236, 2.396, 19.672], [6.522, 2.792, 23.596], [8.02, 4.422, 17.967], [8.051, 10.38, 19.442], [10.022, 4.227, 22.065], [8.462, 3.156, 12.858], [4.783, 5.629, 21.583], [10.029, 0.35, 23.542], [1.272, 0.384, 21.584], [4.778, 6.888, 23.164], [9.845, 9.422, 19.824], [4.829, 3.359, 17.88], [10.031, 8.042, 23.594], [8.279, 8.357, 21.781], [4.78, 8.356, 21.776], [6.441, 9.248, 20.02], [0.726, 6.882, 18.594], [4.776, 1.641, 23.167], [10.108, 3.682, 20.036], [4.919, 2.305, 19.578], [9.918, 1.041, 13.876], [6.008, 5.054, 18.01], [6.275, 2.842, 14.759], [1.273, 1.642, 23.166], [10.178, 10.283, 16.2], [1.273, 3.108, 21.775], [1.275, 6.892, 23.161], [3.459, 8.582, 19.364], [2.084, 5.465, 16.701], [8.225, 2.136, 14.426], [6.532, 0.351, 23.539], [4.776, 3.103, 21.772], [3.025, 5.599, 23.527], [10.028, 9.479, 22.068], [8.271, 5.634, 21.584], [3.024, 4.222, 22.062], [8.273, 3.108, 21.777], [1.267, 5.632, 21.581], [4.275, 0.677, 18.859], [6.885, 1.602, 19.487], [6.39, 4.071, 19.964], [7.437, 7.644, 16.911], [0.97, 3.256, 17.81], [3.026, 8.039, 23.593], [6.316, 6.047, 16.343], [3.265, 10.094, 17.563], [9.334, 1.506, 18.821], [6.526, 5.599, 23.54], [1.642, 8.832, 17.288], [6.526, 8.041, 23.598], [2.614, 7.007, 17.797], [6.531, 9.474, 22.07], [8.284, 0.384, 21.586], [10.33, 8.53, 18.016], [8.238, 3.19, 19.456], [6.524, 4.226, 22.067], [3.84, 0.858, 16.143], [10.023, 2.793, 23.594], [3.026, 0.35, 23.535], [8.277, 6.889, 23.168], [3.025, 2.791, 23.592], [9.3, 7.138, 16.836], [3.005, 3.161, 19.974], [1.278, 8.359, 21.77], [10.022, 5.6, 23.537], [3.029, 9.475, 22.068], [1.339, 1.574, 15.545], [2.979, 3.252, 16.496], [6.663, 6.952, 18.71], [6.949, 8.335, 15.117], [4.246, 6.072, 18.716], [10.288, 2.302, 11.794], [1.566, 0.846, 18.408], [5.874, 5.301, 13.479], [10.29, 5.077, 16.805], [7.371, 4.763, 12.321], [8.37, 0.683, 10.172], [4.924, 0.884, 14.249], [9.183, 2.727, 16.108], [4.158, 9.287, 11.276], [4.071, 8.232, 16.75], [1.389, 9.623, 14.265], [7.208, 0.32, 14.188], [4.859, 7.032, 14.717]]}, "run_times": ["melt and quench of 2 cells with the learned potential PET-MAD, 64 runs (162 atoms): 2,185 to 7,418 s each on 4 vCPUs (AMD EPYC, Intel Xeon).", "r²SCAN relaxation in VASP, 126 runs (162 atoms): 1,263 to 5,955 s each on 16 vCPUs (AMD EPYC, Intel Xeon).", "HSE06 single point in VASP, 4 runs (162 atoms): 1,555 to 2,656 s each on 16 vCPUs (AMD EPYC)."]}